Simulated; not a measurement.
{"formula": "Ca2MnAu4Ga3", "space_group": "P-4m2", "property": "magnetic ground state among collinear orders", "method": {"name": "r²SCAN", "program": "dft", "known_error": "On metals of V to Ni other than oxides and halides in our tests, it told rightly whether a magnet has a net moment or is an antiferromagnet in 82 of 96, made strong magnets' net moments 14% too large on average, and gave moments to 13 of 22 that have no magnetic order. Its competing phases and elements may have used any of our builds. Put on one zero, their energies agreed within 0.13 meV per atom in nine of ten, but about one magnetic run in fifty ended in another state."}, "notes": ["The moments are spins alone, and a site's is that within a sphere whose radius is about 0.4 of its atom's shortest bond.", "The values with spin–orbit coupling rest on a further run, with no atom moved and the spins started along c. All the others leave it out.", "Plain r²SCAN's moments in the antiferromagnetic metals that we tested were about right where the measured ones are large, but 1 to 2 μB too high where those are about 2 μB or less. Plain r²SCAN also gives moments, small or large, to many metals that have no magnetic order."], "caution": "Some of these results are doubtful; see the notes after them.", "structure": {"cell": {"a": 4.333, "c": 10.879}, "sites": [["Ca", "2g", 0, 0.5, 0.2562], ["Mn", "1a", 0, 0, 0], ["Au", "1c", 0.5, 0.5, 0.5], ["Au", "1d", 0, 0, 0.5], ["Au", "2g", 0, 0.5, 0.8598], ["Ga", "1b", 0.5, 0.5, 0], ["Ga", "2g", 0, 0.5, 0.6304]], "relaxed_in": "r²SCAN", "starting_structure": "a calculated one from the Alexandria database"}, "values": {"magnetic_order": "antiferromagnetic", "kind_of_order_is_decided_in_this_method": true, "net_moment_μB_per_formula_unit": 0.0, "site_moments_μB": {"Mn": [4.17, -4.17]}, "with_spin_orbit": {"sizes_of_spin_moments_μB": {"Mn": 4.17}}, "without_it_on_the_same_k_points": {"sizes_of_spin_moments_μB": {"Mn": 4.17}}, "list_of_orders": [{"order": "spins opposed in all of the Mn–Mn pairs at 4.34 Å and half at 10.84 Å", "energy_meV_per_magnetic_atom": -43}, {"order": "the ground state's order (spins opposed in all of the Mn–Mn pairs at 4.34 Å and all at 10.84 Å)", "energy_meV_per_magnetic_atom": -20}, {"order": "spins opposed in all of the Mn–Mn pairs at 4.34 Å and none at 10.84 Å", "energy_meV_per_magnetic_atom": -7.9}, {"order": "parallel spins", "energy_meV_per_magnetic_atom": 0}]}, "ground_state": {"method": "r²SCAN", "program": "dft", "energy_above_hull_meV_per_atom": 42}, "notes_on_the_results": {"notes": ["By their coarse meshes of k-points, the list's energies can be several meV off.", "Spins are opposed in all of the Mn–Mn pairs at 4.33 Å and in none at 6.13 Å. The spins form alternating (111) layers, 2.9 Å apart.", "This is the lowest state found from seven collinear starts. The list's distances and energies, per Mn, are from rougher runs with fewer k-points, on the structure relaxed from parallel spins. With the two compared states relaxed and with the full k-points, this state lies 43 meV per Mn below parallel spins. The order that is lowest in the list ends 3.0 meV per Mn above this one. The list leaves out further states, from +8.8 up."]}}